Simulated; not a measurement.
{"formula": "Y3Zn9In2", "space_group": "Immm", "property": "Bader charges", "method": {"name": "r²SCAN, with Bader's analysis of the density", "program": "our DFT code", "known_error": "In our tests on over 100 crystals, our DFT code's and VASP's mean charges of an element differed by 0.01 e in the median, and by about 0.3 e at most, in perchlorates, where our DFT code's match a calculation with all the electrons."}, "notes": ["Sites are numbered by element in the order of the structure's list, and are given only where an element's atoms differ by 0.05 e or more.", "A Bader charge is not an oxidation state: in a salt it's usually smaller, and in an alloy it also counts how the atoms share the space.", "Our own script averages the atoms' charges, and gives any maximum of the density on a bond between two like atoms of a non-metal or metalloid to those atoms.", "Electrons between the atoms, as in an electride, count as an atom's unless the density has a maximum there."], "structure": {"cell": {"a": 4.268, "b": 9.586, "c": 12.87}, "sites": [["Y", "2a", 0, 0, 0], ["Y", "4i", 0, 0, 0.2985], ["Zn", "2d", 0.5, 0, 0.5], ["Zn", "8l", 0, 0.2718, 0.1513], ["Zn", "8l", 0, 0.3713, 0.3373], ["In", "4h", 0, 0.2003, 0.5]], "relaxed_in": "r²SCAN", "starting_structure": "a calculated one from the Alexandria database"}, "values": {"mean_charges_e": {"Y": 1.64, "Zn": -0.48, "In": -0.3}, "charges_of_unlike_sites_e": {"Y1": 1.68, "Y2": 1.62, "Zn1": -0.29, "Zn2": -0.44, "Zn3": -0.57}, "mean_basin_volumes_Å3": {"Y": 16.5, "Zn": 18.6, "In": 23.1}}, "ground_state": {"method": "r²SCAN", "program": "our DFT code", "energy_above_hull_meV_per_atom": 42, "magnetic_order": "none"}, "run_times": {"this_property": ["Our DFT code, r²SCAN single point with Bader charges (14 atoms, 400 k-points): 18 s on 16 vCPUs (AMD EPYC)."]}}